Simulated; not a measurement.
{"formula": "MgFeSnO4", "space_group": "Imma", "property": "relaxed structure and formation energy", "method": {"name": "r²SCAN+U (U = 2.5 eV on Fe)", "program": "dft", "known_error": "On oxides and halides with a U in our tests, it missed measured formation enthalpies by 0.03 eV per atom and volumes by 1% on average. Its competing phases and elements may have used any of our builds. Put on one zero, their energies agreed within 0.13 meV per atom in nine of ten, but about one magnetic run in fifty ended in another state."}, "notes": ["A learned potential took the relaxation's first steps, and DFT finished it. No distortion of lower symmetry was looked for, except any that an order of spins or orbitals brings, so the crystal may be unstable against one.", "The values with spin–orbit coupling rest on a further run, with no atom moved and the spins started along c. All the others leave it out.", "The hull is built from a list of measured and predicted phases of these elements, in the same method. Most of those were relaxed by a learned potential and then loosely by DFT, which in a few left the potential's cell as it was.", "The energies of the metals with a U, and of O₂, F₂ and Cl₂, each have a shift that is fitted to measured formation enthalpies.", "A label such as O1 counts that element's sites, in the structure's order.", "The formation energy is relative to hcp Mg, Fe's fitted energy, grey Sn and O₂'s fitted energy.", "Our list of phases has no other structure of this formula, so none was compared.", "Its gap is called direct or indirect in the zone of the magnetic cell, which is twice as large as the crystal's primitive cell and folds its bands.", "In our tests on oxides, the gap in r²SCAN with a U missed measured ones by 0.5 eV on average, and was about as often too wide as too narrow.", "r²SCAN+U can choose the wrong magnetic order, or give one to a crystal that really has none."], "caution": "Some of these results are doubtful; see the notes after them.", "structure": {"cell": {"a": 6.016, "b": 6.254, "c": 8.827}, "sites": [["Mg", "4e", 0, 0.25, 0.6385], ["Fe", "4c", 0.25, 0.25, 0.25], ["Sn", "4a", 0, 0, 0], ["O", "8h", 0, 0.011, 0.2311], ["O", "8i", 0.2334, 0.25, 0.9997]], "relaxed_in": "r²SCAN+U (U = 2.5 eV on Fe)", "before_relaxation": {"source": "a calculated one from the Alexandria database", "space_group": "Imma", "cell": {"a": 6.113, "b": 6.33, "c": 8.896}, "sites": [["Mg", "4e", 0, 0.25, 0.6386], ["Fe", "4c", 0.25, 0.25, 0.25], ["Sn", "4a", 0, 0, 0], ["O", "8h", 0, 0.012, 0.2322], ["O", "8i", 0.2341, 0.25, 0.9998]]}}, "values": {"formation_energy_eV_per_atom": -2.112, "energy_above_hull_meV_per_atom": 20, "band_gap_eV": 1.07, "gap_is_direct": true, "least_direct_gap_eV": 1.07, "density_g_per_cm3": 5.26, "volume_Å3_per_atom": 11.86, "magnetic_order": "antiferromagnetic", "kind_of_order_is_decided_in_this_method": true, "net_moment_μB_per_formula_unit": 0.0, "formation_energy_with_spin_orbit_eV_per_atom": -2.108, "band_gap_with_spin_orbit_eV": 1.08, "dimensions_of_bonding": 3, "is_polar": false, "nearest_neighbours_Å": {"Mg–O": 2.0, "Sn–O": 2.04, "Fe–O": 2.13}, "neighbours": {"Mg": "4 O (2 at 2.00 and 2 at 2.02 Å) [MgO₄ tetrahedron]", "Fe": "6 O (4 at 2.13 and 2 at 2.21 Å) [FeO₆ octahedron, angles 84 to 96°]", "Sn": "6 O (2 at 2.04 and 4 at 2.10 Å) [SnO₆ octahedron, angles 84 to 96°]", "O1": "1 Mg at 2.00 Å, 1 Sn at 2.04 Å and 2 Fe at 2.13 Å", "O2": "1 Mg at 2.02 Å, 2 Sn at 2.10 Å and 1 Fe at 2.21 Å"}, "shortest_distances_of_other_pairs_Å": {"Fe–Fe": 3.01, "Fe–Sn": 3.09, "Sn–Sn": 3.13, "Mg–Sn": 3.55, "Mg–Mg": 3.59, "Mg–Fe": 3.61}, "lowest_mixture_of_other_formulas": [{"formula": "Mg2SnO4", "space_group": "P4_122", "share_of_atoms": 0.5, "formation_energy_eV_per_atom": -2.595, "structure_is_from": "Alexandria"}, {"formula": "Fe3O4", "space_group": "Imma", "share_of_atoms": 0.25, "formation_energy_eV_per_atom": -1.65, "structure_is_from": "the Materials Project"}, {"formula": "SnO2", "space_group": "P4_2/mnm", "share_of_atoms": 0.214, "formation_energy_eV_per_atom": -1.968, "structure_is_from": "the Materials Project"}, {"formula": "Fe", "share_of_atoms": 0.036}], "energy_above_that_mixture_meV_per_atom": 20}, "notes_on_the_results": {"notes": ["Through its 4 O, Mg shares corners with 6 Fe and 6 Sn. Through its 6 O, Fe shares edges with 2 Fe and 4 Sn, and corners with 6 Mg. Through its 6 O, Sn shares edges with 4 Fe and 2 Sn, and corners with 6 Mg.", "The lowest calculated mixture of competing phases rests on the fitted energy of Fe, with which that metal's compounds are usually off by 0.1 eV for each of its atoms, and seldom by over 0.3. Alloys and other metal-rich compounds of Fe are left out in r²SCAN+U, and one of them might lower the mixture.", "Occupations of the d shells' natural orbitals, out of 1 for each spin, with U = 2.5 eV on Fe: Fe, majority 1.00 × 3, 0.99 × 2 and minority 0.98, 0.13, 0.09, 0.04, 0.02.", "The electrons with a U may settle in several states, and this is the lowest that a search found in this cell."]}, "run_times": {"relaxation_and_ground_state": ["The learned potential PET-OMat, first guess at the structure, which DFT may not use (14 atoms): 11 s on 4 vCPUs (AMD EPYC).", "r²SCAN+U single point, 12 runs: from 10 s (14 atoms, 4×4×4 k-mesh, light settings) to 27 s (14 atoms, 6×6×6 k-mesh, spin-polarised) on 4 vCPUs (AMD EPYC), summing to 3.4 min.", "r²SCAN+U single point, 5 runs (28 atoms, spin-polarised): from 10 s (32 k-points, light settings) to 17 s (108 k-points) on 16 vCPUs (AMD EPYC), summing to 64 s.", "r²SCAN+U search for the lowest filling of the orbitals, 2 runs (spin-polarised, light settings): 26 s (28 atoms, 8 k-points) and 88 s (14 atoms, 16 k-points) on 4 vCPUs (AMD EPYC).", "r²SCAN+U relaxation, 2 runs (spin-polarised): 14 s (14 atoms, 5×5×5 k-mesh, 6 steps) and 23 s (28 atoms, 108 k-points, 4 steps) on 16 vCPUs (AMD EPYC).", "r²SCAN+U single point with band energies, 3 runs (28 atoms, spin-polarised): from 14 s (24 k-points, bands at 14 k-points) to 36 s (108 k-points, bands at 67 k-points) on 16 vCPUs (AMD EPYC), summing to 69 s.", "r²SCAN+U+SOC single point with band energies (28 atoms, 24 k-points, bands at 14 k-points): 2.9 min on 16 vCPUs (AMD EPYC).", "Together these used 1.9 vCPU-hours."]}}